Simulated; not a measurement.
{"formula": "CsBeCrSe3", "space_group": "Cmcm", "property": "altermagnetism and spin splitting", "method": {"name": "r²SCAN+rVV10", "program": "dft", "known_error": "Its classing of a given order agreed with a second analysis for all 137 antiferromagnets in our tests, and r²SCAN overstated the largest splitting by 40% in the one metal that we set against photoemission (Yang et al., arXiv:2405.12575)."}, "notes": ["These values belong to the calculated collinear order, which may well not be the real one, and another order would have others.", "The remaining notes are on the crystal's structure and ground state.", "Without a U, the gap in r²SCAN+rVV10 of a compound with moments on an open d shell can be several times too narrow.", "r²SCAN+rVV10 can choose the wrong magnetic order, or give one to a crystal that really has none."], "caution": "Some of these results are doubtful; see the notes after them.", "structure": {"cell": {"a": 3.757, "b": 15.751, "c": 9.883}, "sites": [["Cs", "4c", 0, 0.2575, 0.25], ["Be", "4c", 0, 0.5347, 0.25], ["Cr", "4a", 0, 0, 0], ["Se", "4c", 0, 0.9501, 0.25], ["Se", "8f", 0, 0.3952, 0.5561]], "relaxed_in": "r²SCAN+rVV10", "starting_structure": "a calculated one from the Open Quantum Materials Database"}, "values": {"is_altermagnet": true, "largest_spin_moment_within_a_sphere_μB": 2.94, "wave_type": "d", "mean_splitting_in_the_top_1_eV_of_filled_states_eV": 0.015, "mean_splitting_in_the_bottom_1_eV_of_empty_states_eV": 0.003, "largest_splitting_in_those_filled_states_eV": 0.156, "is_clearly_below_other_sorts_of_order": false, "best_other_order_less_best_altermagnet_meV_per_magnetic_atom": 0.0}, "ground_state": {"method": "r²SCAN+rVV10", "program": "dft", "energy_above_hull_meV_per_atom": 0, "magnetic_order": "antiferromagnetic"}, "notes_on_the_results": {"notes": ["In the calculated order, spins are parallel out to 3.76 Å, and opposed in all of the Cr–Cr pairs at 4.94 Å and in all at 6.21 Å. The real crystal's pattern can be another.", "It is an altermagnet, of d-wave type. No translation or inversion takes one spin's atoms to the other's, but a twofold rotation does. So the two spins' bands are split, with a sign that changes across two surfaces through Γ. Of the orders that were searched, the best that isn't an altermagnet lies within 0.5 meV per Cr of it, which is too close to rank. That compares the best order of each sort on the structure and k-points of the search's rougher runs, and so leaves out what each gains by relaxing. The two oppose about the same shares of the near pairs of spins, so a list of orders by those shares may show them as one. An order that alternates from cell to cell is no altermagnet. For each of the 5 distinct ways to double the cell, the one that is most like this order was also run, with no atom moved from this order's own relaxed structure. The lowest of those, which alternates across the (010) planes, lies within 0.5 meV per Cr of it, which is too close to rank. The energy that is given for the best other order counts the lowest of the doubled cells too.", "The splittings leave out spin–orbit coupling, and are between each band and the same band of the other spin at its k-point. A mean splitting is over a mesh of 251 k-points that is skewed to keep off the planes where symmetry allows no splitting. The largest splitting found in the top 1 eV of the filled states is 0.16 eV, between −0.93 and −0.77 eV from the valence top, at a point near k = (0, 0.5, 0.33). Bands are paired in order of energy, which understates a splitting where they cross. Here k is in the reciprocal axes of the conventional cell."]}, "run_times": {"this_property": ["r²SCAN+rVV10 single point with band energies (12 atoms, 144 k-points, bands at 125 k-points, spin-polarised): 30 s on 16 vCPUs (Intel Xeon).", "r²SCAN+rVV10 single point, 6 runs (spin-polarised): from 12 s (12 atoms, 80 k-points) to 29 s (24 atoms, 40 k-points) on 16 vCPUs (Intel Xeon), summing to 1.9 min.", "Together these used 38 vCPU-minutes."]}}